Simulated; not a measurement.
{"formula": "ThVO4Cl", "space_group": "C2/m", "property": "refractive index and optical absorption", "method": {"name": "r²SCAN by independent particles, moved to HSE06's gap, without excitons, local fields, phonons or spin–orbit coupling", "program": "dft", "known_error": "In our tests on 54 crystals with direct gaps over 1.2 eV, it missed the refractive index measured below the gap by 3% on average, while Abbe numbers were about a quarter too high, and absorption near the edge was often only half the measured."}, "notes": ["The onsets share the error of HSE06's gap. In our tests on 35 oxides of early transition metals to which it gave over 4 eV, HSE06's gap was always wider than the measured one, mostly an edge of absorption, by 1.0 eV on average.", "Coordinates of k are in the reciprocal axes of the conventional cell.", "The remaining notes are on the crystal's structure and ground state.", "In our tests on thirteen oxides of pentavalent V, the gap in r²SCAN was from 13% narrower than the measured one to 30% wider, and more often wider."], "structure": {"cell": {"a": 10.284, "b": 7.24, "c": 6.82, "beta": 105.59}, "sites": [["Th", "4i", 0.2347, 0, 0.1298], ["V", "4i", 0.3629, 0, 0.7306], ["O", "4i", 0.286, 0, 0.4799], ["O", "4i", 0.4688, 0, 0.2276], ["O", "8j", 0.1907, 0.3181, 0.1423], ["Cl", "4i", 0.0171, 0, 0.7642]], "relaxed_in": "r²SCAN", "starting_structure": "a calculated one from the Alexandria database"}, "values": {"refractive_index_at_long_wavelengths": 2.0, "electronic_permittivity": 4.01, "refractive_index_at_589_nm": 2.06, "refractive_index_at_589_nm_by_polarisation": {"along b": 1.95, "at 3° from c": 2.1, "nearly perpendicular to the bc plane": 2.13}, "birefringence_at_long_wavelengths": 0.162, "birefringence_at_589_nm": 0.181, "abbe_number": 25, "onset_of_direct_absorption_at_1_per_μm_eV": 4.47, "onset_above_band_gap_eV": 0.45, "onset_of_direct_absorption_at_10_per_μm_eV": 4.71, "direct_absorption_at_589_nm_per_μm": 0, "efficiency_of_an_ideal_solar_cell_0.5_μm_thick_by_direct_absorption_percent": 0.0}, "ground_state": {"method": "r²SCAN", "program": "dft", "energy_above_hull_meV_per_atom": 0, "magnetic_order": "none"}, "notes_on_the_results": {"notes": ["Every transition is moved up by 1.01 eV, which makes the least direct gap 4.22 eV, as in HSE06. The band gap in HSE06 is 4.02 eV, and without phonons nothing is absorbed between the two.", "The transition across r²SCAN's least direct gap, at a point near k = (0, 0.18, 0), is weak: its Kane energy 2|p|²/m is 0.02 eV, as a mean over polarisations. The first transition at that point whose mean Kane energy is 1 eV or more lies 1.29 eV higher.", "Some polarisation reaches 1 per μm at 4.44 eV, and at 4.54 eV all of them do, a spread of 0.10 eV. The first polarisation lies along b and the last at 3° from c, 90° apart.", "Up to 11 eV, the mean ε₂, smoothed by 0.1 eV, has peaks of 5.5 at 6.9 eV, 5.0 at 8.0 eV and 3.7 at 9.5 eV."]}, "run_times": {"this_property": ["HSE06 single point with band energies (14 atoms, 3×3×3 k-mesh, bands at 8 k-points): 16 s on 16 vCPUs (AMD EPYC).", "r²SCAN single point with independent-particle optics (14 atoms, 72 k-points, 140 bands, k·p interpolation between the k-points): 91 s on 4 vCPUs (AMD EPYC).", "r²SCAN single point with independent-particle optics (14 atoms, 72 k-points, 1 k-point for the optics, 59 empty bands): 26 s on 4 vCPUs (AMD EPYC).", "Together these used 12 vCPU-minutes."]}}